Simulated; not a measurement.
{"formula": "Rb3KAg2P2", "space_group": "Pm", "property": "Bader charges", "method": {"name": "r²SCAN+rVV10, with Bader's analysis of the density", "program": "our DFT code", "known_error": "In our tests on over 100 crystals, our DFT code's and VASP's mean charges of an element differed by 0.01 e in the median, and by about 0.3 e at most, in perchlorates, where our DFT code's match a calculation with all the electrons."}, "notes": ["A Bader charge is not an oxidation state: in a salt it's usually smaller, and in an alloy it also counts how the atoms share the space.", "Our own script averages the atoms' charges, and gives any maximum of the density on a bond between two like atoms of a non-metal or metalloid to those atoms.", "The remaining notes are on the crystal's structure and ground state.", "The gap in r²SCAN+rVV10 is typically 20 to 30% too narrow, by our tests."], "values": {"mean_charges_e": {"Rb": 0.72, "K": 0.76, "Ag": -0.21, "P": -1.25}, "mean_basin_volumes_Å3": {"Rb": 28.2, "K": 22.9, "Ag": 28.7, "P": 36.2}}, "structure": {"cell": {"a": 6.329, "b": 5.991, "c": 6.472, "beta": 104.67}, "sites": [["Rb", "1a", 0, 0, 0], ["Rb", "1a", 0.3449, 0, 0.6625], ["Rb", "1b", 0.0735, 0.5, 0.3765], ["K", "1b", 0.7289, 0.5, 0.7102], ["Ag", "2c", 0.5381, 0.25, 0.1908], ["P", "1a", 0.7809, 0, 0.4412], ["P", "1b", 0.3002, 0.5, 0.9363]], "relaxed_in": "r²SCAN+rVV10", "starting_structure": "a calculated one from the Open Quantum Materials Database"}, "ground_state": {"method": "r²SCAN+rVV10", "program": "our DFT code", "energy_above_hull_meV_per_atom": 4, "magnetic_order": "none"}, "run_times": {"this_property": ["Our DFT code, r²SCAN+rVV10 single point with Bader charges (8 atoms, 160 k-points): 50 s on 4 vCPUs (Intel Xeon)."]}}